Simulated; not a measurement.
{"formula": "CaFeTaO5", "space_group": "C2/c", "property": "lattice thermal conductivity", "of": {"temperature_K": 300}, "method": {"name": "harmonic phonons by finite displacements in r²SCAN+U", "program": "Our DFT code for the forces and phonopy 4.13 for the interpolation, with our own scripts for the force constants and sums", "known_error": "In our tests of r²SCAN, 11 of 136 crystals with a measured structure had an imaginary mode, and in 7 crystals whose lowest mode was at 20i to 73i cm⁻¹, VASP's lay within 9 cm⁻¹ of it."}, "notes": ["Wavevectors q are in the reciprocal axes of the conventional cell. After ≡ comes the shortest equivalent one.", "The values leave out spin–orbit coupling.", "The remaining notes are on the crystal's structure and ground state.", "In our tests on oxides, the gap in r²SCAN with a U missed measured ones by 0.5 eV on average, and was about as often too wide as too narrow.", "r²SCAN+U can choose the wrong magnetic order, or give one to a crystal that really has none."], "values": {"conductivity_W_per_m_K": null}, "structure": {"cell": {"a": 6.805, "b": 9.145, "c": 7.462, "beta": 114.26}, "sites": [["Ca", "4e", 0, 0.328, 0.25], ["Fe", "4e", 0, 0.6836, 0.25], ["Ta", "4a", 0, 0, 0], ["O", "4e", 0, 0.0694, 0.25], ["O", "8f", 0.1046, 0.2008, 0.6013], ["O", "8f", 0.1944, 0.4492, 0.9184]], "relaxed_in": "r²SCAN+U (U = 2.5 eV on Fe)", "starting_structure": "a calculated one from the Open Quantum Materials Database"}, "ground_state": {"method": "r²SCAN+U", "program": "our DFT code", "energy_above_hull_meV_per_atom": 47, "magnetic_order": "antiferromagnetic"}, "notes_on_the_results": {"notes": ["No conductivity was calculated, since the Boltzmann equation needs every phonon to be real.", "There are imaginary modes at 1 of the 6 wavevectors that were calculated. The lowest calculated mode is 23i cm⁻¹ at the zone-boundary point q = (1, 0, 0) ≡ (0, 1, 0). It has 69% of its kinetic energy on Ca and 22% on O, and moves the atoms mostly along c. Ca moves furthest. So the crystal would probably distort at 0 K, unless zero-point motion prevents it. Heat can make such a structure stable, which harmonic phonons can't show. The interpolation between the waves goes down to 40i cm⁻¹, which may be its own error."]}, "run_times": {"this_property": ["Our DFT code, r²SCAN+U single point, 122 runs (spin-polarised): from 23 s (32 atoms, 48 k-points) to 91 s (64 atoms, 24 k-points) on 16 vCPUs, summing to 2.0 h.", "Our DFT code, PBEsol+U single point (32 atoms, 24 k-points, spin-polarised): 30 s on 4 vCPUs (AMD EPYC).", "Our DFT code, PBEsol+U single point (32 atoms, 90 k-points, spin-polarised): 24 s on 16 vCPUs (AMD EPYC).", "Our DFT code, PBEsol+U relaxation (32 atoms, 24 k-points, spin-polarised, 6 steps): 19 s on 16 vCPUs (AMD EPYC).", "Our DFT code, PBEsol+U single point with band energies, 2 runs (32 atoms, 90 k-points, spin-polarised): 33 s (bands at 26 k-points) and 54 s (bands at 72 k-points) on 16 vCPUs (AMD EPYC).", "Our DFT code, PBEsol+U DFPT permittivity and Born charges with their ground state (32 atoms, 40 k-points, further k-points of its own for the field's response, spin-polarised): 2.5 min on 16 vCPUs (AMD EPYC).", "phonopy, phonon spectrum and thermal properties from given force constants (16 atoms): 5 s on 4 vCPUs (AMD EPYC).", "phonopy, phonon density of states from given force constants (16 atoms): 3 s on 4 vCPUs (AMD EPYC).", "Together these used 34 vCPU-hours."]}}